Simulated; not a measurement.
{"reaction": "Al(iBu)Cl2 → AlCl2 + iBu", "what": "Loss of iBu from dichloro(isobutyl)aluminium as a radical, in the gas", "ligands": {"iBu": "isobutyl"}, "about": "Each species is calculated as one uncharged molecule in vacuum, in its lowest form found, whatever its form in a real solid, liquid or vapour. Molecules are chosen to fill series, and some have never been made.", "series": ["Loss of iBu from M(iBu)Cl2 as a radical, in the gas", "Loss of X from AlCl2X as a radical, in the gas", "Loss of iBu from Al(iBu)Z2 as a radical, in the gas"], "method": {"program": "The DFT code, in Gaussian basis sets, with all electrons and scalar relativity (X2C).", "structures": "Shapes, conformers and spins were searched with the learned potential OrbMol-v2. The lowest few of each spin were then relaxed in PBE0-D3(BJ), which also gave the harmonic vibrations. That used x2c-TZVPPall on C and H, and the energies' basis on other atoms.", "energies": "Single points on those structures, each with a search for lower electronic states, in x2c-TZVPPall (quadruple zeta from K on) with added diffuse functions, and with no counterpoise correction. Open shells are unrestricted, and so is a singlet where that lowers it. Each species has the spin that is lowest in ωB97M-V, which is the main method. ωB97M(2) is a double hybrid.", "CCSD(T)": "On restricted Hartree–Fock orbitals, in x2c-TZVPPall, plus MP2's change on going to x2c-QZVPPall with added diffuse functions. Hf to Hg instead have cc-pwCVTZ-PP and cc-pwCVQZ-PP, with core potentials. The valence is correlated, with any shells just under it, and the rest is frozen. It isn't extrapolated to a complete basis.", "thermal_terms": "An ideal gas at 1 bar, of rigid rotors with PBE0-D3(BJ)'s unscaled harmonic vibrations. The entropy of modes under about 100 cm⁻¹ is damped by Grimme's formula. Only one conformer counts, so entropies and free energies of floppy molecules are rough. All the methods share these terms, and the spin–orbit shift.", "charges_and_bond_orders": "Intrinsic charges and spin populations come from the DFT code's own form of intrinsic atomic orbitals, and bond orders are Wiberg–Mayer indices in similar orbitals.", "spin_orbit_coupling": "Only degenerate radicals' first-order lowering is counted, from their PBE0 orbitals, or for a free atom from the DFT code's built-in PBE atom."}, "check_against_measurements": "This reaction counts as unchecked, as the check had too few cases like it. On 36 measured main-group bond enthalpies (nearly all to H, halogens or alkyls, and none of them to Ga or In), ωB97M-V is off by a mean of 10 kJ/mol (3.1%), and passes the marks that were set beforehand.", "check_of_the_search": "Of 139 random reactions that were searched again, with 2.5 times the effort and other random starts, 0 of 263 species and 2 of 32 saddles came out over 4 kJ/mol lower. The largest fall in a barrier was 41 kJ/mol (13%). The reaction enthalpies moved by a mean of 0.1 kJ/mol (0.04%). That leaves out 1 whose repeat hadn't ended.", "products_less_reactants": {"enthalpy_at_298_K_kJ_per_mol": {"ωB97M-V": 343.1, "PBE0-D3(BJ)": 319.3, "r²SCAN-D4": 304.9, "ωB97M(2)": 338.8, "CCSD(T)": 334.6}, "agreement": "The 5 values agree on its sign. They span 38 kJ/mol, or 11% of ωB97M-V's.", "its_parts_kJ_per_mol": {"ωB97M-V electronic energy": 354.7, "spin–orbit shift": 0.0, "PBE0-D3(BJ) zero-point energy": -13.5, "heating to 298 K": 1.9}, "PBE0-D3(BJ)_entropy_at_298_K_J_per_mol_K": 180, "ωB97M-V_Gibbs_energy_at_1_bar_kJ_per_mol": {"298 K": 289, "500 K": 251, "700 K": 212}, "D3(BJ)_dispersion's_part_of_PBE0's_value_kJ_per_mol": 11.7}, "the_broken_bond_in_PBE0-D3(BJ)": {"ligand": "iBu", "distances_Å": {"Al–C": 1.938}, "bond_order": 0.82, "relaxed_force_constant_N_per_m": 237, "ligand's_intrinsic_charge_e": -0.31, "ligand's_Bader_charge_e": -0.69, "electronic_energy_to_part_the_unrelaxed_fragments_kJ_per_mol": 365, "their_relaxation_afterwards_kJ_per_mol": {"the rest": 0, "the ligand": -35}}, "ceilings_on_the_rate": {"method": "A rough ceiling, as no path was searched: the equilibrium constant, times the rate at which the two products would rejoin if every collision of hard spheres 5 Å across did so, and at most kT/h. A barrier to rejoining, a change of spin or the need to line up makes the real rate lower, perhaps by powers of ten. It's the forward rate alone, in the high-pressure limit, so a small molecule at a reactor's pressure can be far slower, and a surface far faster. The rates aren't checked against measurements, and an error of 10 kJ/mol changes one 8-fold at 300 °C. The methods share their entropies, whose error can be tenfold too, and isn't in the spread.", "200 °C": {"log10_of_the_rate_per_s": {"ωB97M-V": -18.4, "PBE0-D3(BJ)": -15.8, "r²SCAN-D4": -14.2, "ωB97M(2)": -18.0, "CCSD(T)": -17.5}, "spread_across_methods_in_powers_of_ten": 4.2, "in_ωB97M-V": {"set_by": "the products' parting", "ΔH_kJ_per_mol": 342, "log10_of_the_prefactor_of_exp(−ΔH/RT)_per_s": 19.4}}, "300 °C": {"log10_of_the_rate_per_s": {"ωB97M-V": -11.8, "PBE0-D3(BJ)": -9.6, "r²SCAN-D4": -8.3, "ωB97M(2)": -11.4, "CCSD(T)": -11.0}, "spread_across_methods_in_powers_of_ten": 3.5, "in_ωB97M-V": {"set_by": "the products' parting", "ΔH_kJ_per_mol": 341, "log10_of_the_prefactor_of_exp(−ΔH/RT)_per_s": 19.3}}, "400 °C": {"log10_of_the_rate_per_s": {"ωB97M-V": -7.1, "PBE0-D3(BJ)": -5.3, "r²SCAN-D4": -4.1, "ωB97M(2)": -6.8, "CCSD(T)": -6.4}, "spread_across_methods_in_powers_of_ten": 3.0, "in_ωB97M-V": {"set_by": "the products' parting", "ΔH_kJ_per_mol": 340, "log10_of_the_prefactor_of_exp(−ΔH/RT)_per_s": 19.3}}}, "species": [{"species": "Al(iBu)Cl2", "name": "dichloro(isobutyl)aluminium", "formula": "C4H9AlCl2", "spin": "singlet", "starts_relaxed": {"by the learned potential": 32, "by DFT, until clearly higher": 3}, "in_PBE0-D3(BJ)": {"bonds_to_the_centre": [{"ligand": "iBu", "count": 1, "distances_Å": {"Al–C": 1.938}, "bond_order": 0.82, "relaxed_force_constant_N_per_m": 237, "ligand's_intrinsic_charge_e": -0.31}, {"ligand": "Cl", "count": 2, "distances_Å": {"Al–Cl": 2.092}, "bond_order": 0.96, "relaxed_force_constant_N_per_m": 256, "ligand's_intrinsic_charge_e": -0.36}], "angles_degrees": {"C–Al–Cl": [121, 123], "Cl–Al–Cl": [116]}, "centre's_charge_e": {"intrinsic": 1.05, "Bader": 2.33}, "dipole_moment_D": 2.48, "highest_filled_level_eV": -8.25, "orbital_gap_eV": 7.39, "zero_point_energy_kJ_per_mol": 326.7, "entropy_at_298_K_J_per_mol_K": 423, "strongest_harmonic_infrared_bands_[cm⁻¹,km/mol]": [[469, 49], [579, 150], [703, 64], [3082, 51], [3120, 62]], "atoms_Å": "Al 0.000 0.000 0.000; C -2.648 -1.577 -0.922; C -2.385 -1.538 0.577; C -3.046 -2.721 1.272; C -0.880 -1.497 0.861; H -2.180 -2.456 -1.375; H -2.253 -0.687 -1.428; H -3.716 -1.615 -1.144; H -2.834 -0.620 0.971; H -2.880 -2.687 2.351; H -4.124 -2.734 1.097; H -2.634 -3.663 0.901; H -0.406 -2.423 0.514; H -0.695 -1.450 1.940; Cl 1.846 -0.169 -0.970; Cl -0.868 1.906 0.021"}}, {"species": "AlCl2", "name": "aluminium dichloride", "formula": "AlCl2", "spin": "doublet", "⟨S²⟩_in_ωB97M-V": 0.751, "starts_relaxed": {"by the learned potential": 8, "by DFT, until clearly higher": 3}, "in_PBE0-D3(BJ)": {"bonds_to_the_centre": [{"ligand": "Cl", "count": 2, "distances_Å": {"Al–Cl": 2.101}, "bond_order": 1.0, "relaxed_force_constant_N_per_m": 241, "ligand's_intrinsic_charge_e": -0.36}], "angles_degrees": {"Cl–Al–Cl": [119]}, "centre's_charge_e": {"intrinsic": 0.72, "Bader": 1.63}, "centre's_intrinsic_spin_population": 0.83, "dipole_moment_D": 1.49, "highest_filled_level_eV": -6.72, "orbital_gap_eV": 3.38, "zero_point_energy_kJ_per_mol": 7.0, "entropy_at_298_K_J_per_mol_K": 290, "strongest_harmonic_infrared_bands_[cm⁻¹,km/mol]": [[144, 7], [456, 46], [571, 169]], "atoms_Å": "Al 0.000 0.000 0.000; Cl 0.997 0.455 -1.792; Cl 0.917 -1.303 1.369"}}, {"species": "iBu", "name": "isobutyl radical", "formula": "C4H9", "smiles": "[CH2]C(C)C", "spin": "doublet", "⟨S²⟩_in_ωB97M-V": 0.753}], "run_times": ["search over shapes, conformers and spins, with the learned potential OrbMol-v2, 3 runs (3 to 16 atoms): 9 to 111 s each on 4 vCPUs (AMD EPYC).", "PBE0-D3(BJ) relaxations and vibrations, in the DFT code (16 atoms): 195 s on 8 vCPUs (AMD EPYC).", "single points in four functionals, with PBE0's charges and bond orders, in the DFT code (16 atoms): 75 s on 8 vCPUs (Intel Xeon).", "PBE0-D3(BJ) relaxations and vibrations, in the DFT code, 2 runs (3 to 13 atoms): 31 to 43 s each on 4 vCPUs (AMD EPYC).", "single points in four functionals, with PBE0's charges and bond orders, in the DFT code, 2 runs (3 to 13 atoms): 10 to 35 s each on 4 vCPUs (AMD EPYC).", "CCSD(T) in a triple-zeta basis, and MP2 in a quadruple-zeta one, in the DFT code (16 atoms): 177 s on 16 vCPUs (AMD EPYC).", "CCSD(T) in a triple-zeta basis, and MP2 in a quadruple-zeta one, in the DFT code (3 atoms): 8 s on 4 vCPUs (AMD EPYC).", "CCSD(T) in a triple-zeta basis, and MP2 in a quadruple-zeta one, in the DFT code (13 atoms): 80 s on 8 vCPUs (AMD EPYC).", "PBE0-D3(BJ) single points of the two unrelaxed fragments, in the DFT code (3 atoms): 8 s on 4 vCPUs (AMD EPYC)."]}